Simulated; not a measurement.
{"formula": "YPt4ZnAl2", "space_group": "R-3m", "property": "electric field gradients and quadrupole couplings", "method": {"name": "r²SCAN", "program": "dft", "known_error": "In our tests on 74 crystals, 83 quadrupole couplings of various elements lay typically 10% from the measured ones, and within 25% four times in five, though small ones can be far off."}, "notes": ["Spin–orbit coupling is left out, which can move the gradients at and beside Pt. In our tests it moved some heavy elements' by next to nothing, and Bi's in Bi₂Se₃ by over half."], "caution": "Some of these results are doubtful; see the notes after them.", "values": {"sites": null}, "structure": {"cell": {"a": 4.243, "c": 25.79}, "sites": [["Y", "3a", 0, 0, 0], ["Pt", "6c", 0, 0, 0.1333], ["Pt", "6c", 0, 0, 0.4022], ["Zn", "3b", 0, 0, 0.5], ["Al", "6c", 0, 0, 0.2404]], "relaxed_in": "r²SCAN", "starting_structure": "a calculated one from the Alexandria database"}, "ground_state": {"method": "r²SCAN", "program": "dft", "energy_above_hull_meV_per_atom": 67, "magnetic_order": "none"}, "notes_on_the_results": {"notes": ["The gradients are for atoms at rest. Vzz is the tensor's principal value of largest size, in 10²¹ V/m², and η its asymmetry. A site's number counts its element's sites in the structure's order. None is given as a value, since a gradient at Pt didn't settle.", "At Pt1, Vzz = +1.96 along c (towards a neighbouring Al) and η = 0. A coarser mesh of k-points changes it by 9%.", "The gradient at Pt2 didn't settle, since its Vzz of about −0.11 changes by 0.13 on a coarser mesh of k-points.", "By Löwdin's projections, Pt1's d orbitals hold 9.17 electrons, and dxy + dx²−y² − (dxz + dyz)/2 − dz² is +0.02, with z along the axis of Vzz. These counts move charge from anions to cations, so they compare only between sites with like neighbours, and to about 0.03 electron. A positive imbalance makes Vzz more positive, but uneven p orbitals, which aren't counted, often outweigh it.", "Vzz at other sites: Y −1.63, Zn −0.19, Al +2.51.", "At another element's site that isn't called unsure, a coarser mesh of k-points may change the gradient by up to a quarter, or by 0.04 × 10²¹ V/m² where it is small."]}, "run_times": {"this_property": ["r²SCAN single point with electric field gradients (8 atoms, 3,200 k-points, 800 eV cutoff): 29 s on 16 vCPUs (AMD EPYC).", "r²SCAN single point with electric field gradients (8 atoms, 1,350 k-points, 800 eV cutoff): 60 s on 4 vCPUs (AMD EPYC).", "r²SCAN single point (8 atoms, 722 k-points): 18 s on 4 vCPUs (AMD EPYC).", "Together these used 13 vCPU-minutes."]}}